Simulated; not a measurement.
{"formula": "RbPbTaS4", "space_group": "P2_1/m", "property": "Bader charges", "method": {"name": "r²SCAN+rVV10, with Bader's analysis of the density", "program": "our DFT code", "known_error": "In our tests on over 100 crystals, our DFT code's and VASP's mean charges of an element differed by 0.01 e in the median, and by about 0.3 e at most, in perchlorates, where our DFT code's match a calculation with all the electrons."}, "notes": ["A Bader charge is not an oxidation state: in a salt it's usually smaller, and in an alloy it also counts how the atoms share the space.", "Our own script averages the atoms' charges, and gives any maximum of the density on a bond between two like atoms of a non-metal or metalloid to those atoms.", "The values leave out spin–orbit coupling.", "The remaining notes are on the crystal's structure and ground state.", "The gap in r²SCAN+rVV10 is typically 20 to 30% too narrow, by our tests.", "With spin–orbit coupling a gap in r²SCAN+rVV10 is usually too narrow, so it needn't be nearer the real one than the gap without."], "structure": {"cell": {"a": 6.952, "b": 6.959, "c": 8.859, "beta": 107.42}, "sites": [["Rb", "2e", 0.228, 0.25, 0.4364], ["Pb", "2e", 0.2593, 0.25, 0.9472], ["Ta", "2e", 0.7138, 0.25, 0.8178], ["S", "2e", 0.9084, 0.25, 0.6528], ["S", "2e", 0.9149, 0.25, 0.0721], ["S", "4f", 0.4984, 0.0059, 0.2235]], "relaxed_in": "r²SCAN+rVV10", "starting_structure": "a calculated one from the Alexandria database"}, "values": {"mean_charges_e": {"Rb": 0.84, "Pb": 1.15, "Ta": 2.04, "S": -1.01}, "mean_basin_volumes_Å3": {"Rb": 28.5, "Pb": 24.6, "Ta": 14.2, "S": 34.0}}, "ground_state": {"method": "r²SCAN+rVV10", "program": "our DFT code", "energy_above_hull_meV_per_atom": 18, "magnetic_order": "none"}, "run_times": {"this_property": ["Our DFT code, r²SCAN+rVV10 single point with Bader charges (14 atoms, 96 k-points): 11 s on 16 vCPUs (Intel Xeon)."]}}